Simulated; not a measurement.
{"material": "amorphous Si₇₁La₁₈B₁₁ oxynitride with 27% N", "nominal_atomic_percent": {"B": 4.18, "La": 6.83, "N": 16.75, "O": 45.29, "Si": 26.95}, "how_its_cells_were_made": "The learned potential PET-MAD-S 1.6 cooled 6 melts of about 101 atoms (starting temperature 4200 to 4500 K) at 120 K/ps, with its pressure corrected to DFT's, to 45% of their starting temperature, and then to 300 K in a few ps. VASP, in r²SCAN+rVV10 without spin, then relaxed each glass's atoms and volume at 0 K. Springs kept the hot anions from pairing. So fast a quench leaves more disorder than a real glass has, and the composition may really crystallise or unmix.", "cell": "Number 2 of 6. One cell's values scatter about the glass's.", "atoms_in_the_cell": {"B": 4, "La": 7, "N": 17, "O": 47, "Si": 28}, "structure": {"method": "A learned potential's quench, last relaxed in r²SCAN+rVV10 by our DFT code.", "cubic_cell_side_angstrom": 11.299, "positions_angstrom": {"B": [[3.18, 4.0, 10.25], [9.8, 11.02, 2.31], [0.18, 1.93, 5.22], [3.35, 8.66, 10.68]], "La": [[9.01, 0.64, 9.62], [0.27, 10.61, 6.18], [8.83, 5.59, 6.96], [8.65, 8.38, 3.97], [4.7, 4.25, 3.22], [7.65, 2.34, 1.57], [6.62, 1.84, 6.24]], "N": [[2.36, 0.71, 8.9], [7.03, 5.07, 8.92], [2.19, 3.66, 2.81], [4.79, 7.8, 6.24], [0.07, 3.2, 0.8], [6.75, 6.31, 0.36], [11.08, 3.14, 4.44], [6.47, 9.11, 1.21], [3.95, 9.03, 2.65], [5.4, 5.61, 5.12], [0.33, 5.06, 7.39], [10.71, 4.98, 9.97], [1.9, 8.31, 10.56], [1.66, 9.85, 4.15], [8.65, 9.69, 10.68], [6.52, 7.94, 9.8], [4.2, 7.85, 0.21]], "O": [[6.91, 4.45, 2.31], [4.34, 6.3, 2.4], [0.56, 9.41, 1.45], [9.14, 2.69, 10.78], [1.28, 1.29, 5.5], [1.74, 9.5, 8.14], [5.72, 3.03, 7.79], [10.93, 7.21, 0.27], [10.14, 0.8, 1.54], [7.51, 7.23, 5.75], [1.61, 1.4, 1.32], [8.36, 8.97, 8.05], [8.43, 2.11, 3.77], [0.04, 0.77, 10.58], [3.75, 9.72, 9.94], [8.83, 6.99, 9.77], [5.19, 1.85, 4.53], [6.46, 9.93, 6.28], [1.96, 7.3, 1.72], [2.89, 3.58, 0.24], [7.35, 0.43, 0.27], [4.17, 10.18, 5.09], [10.56, 10.57, 3.35], [0.75, 5.66, 3.87], [5.38, 2.03, 2.03], [11.13, 7.66, 9.0], [9.02, 4.82, 0.83], [6.21, 8.28, 3.84], [4.21, 10.33, 7.59], [8.37, 6.74, 2.51], [4.61, 5.49, 7.81], [0.3, 2.66, 8.85], [0.86, 7.35, 5.94], [3.51, 0.34, 3.1], [2.19, 6.98, 8.15], [7.92, 0.26, 7.57], [8.65, 10.32, 2.08], [11.09, 8.07, 3.57], [6.0, 10.91, 3.12], [9.85, 6.48, 5.1], [10.21, 1.4, 5.64], [8.59, 3.51, 5.97], [2.16, 4.39, 9.41], [2.78, 5.64, 6.02], [9.15, 9.91, 5.82], [10.95, 0.24, 8.22], [4.51, 4.07, 9.93]], "Si": [[0.91, 4.1, 3.69], [0.99, 8.04, 0.66], [10.07, 3.95, 11.22], [7.97, 10.08, 6.9], [8.05, 8.62, 9.59], [3.22, 10.16, 3.76], [7.75, 5.64, 1.58], [4.32, 6.1, 6.35], [0.62, 4.26, 8.84], [0.02, 6.86, 4.65], [1.79, 3.07, 1.3], [7.14, 6.29, 10.0], [3.58, 7.55, 1.82], [0.11, 1.47, 0.73], [0.79, 1.09, 9.06], [9.43, 2.66, 4.87], [1.41, 8.13, 8.96], [5.91, 7.86, 0.14], [0.5, 9.49, 3.08], [10.46, 6.66, 10.12], [4.85, 9.49, 6.37], [3.02, 10.53, 8.69], [5.48, 4.39, 8.62], [4.99, 0.96, 3.18], [7.7, 10.21, 0.68], [6.01, 7.19, 5.14], [1.51, 6.15, 6.91], [5.62, 9.36, 2.7]]}}, "density": {"method": "The volume that VASP's r²SCAN+rVV10 gave after the learned potential's quench.", "known_error": "It was 4% from the measured density (root mean square) in 45 oxide glasses and dense films.", "g_per_cm3": 3.21}, "thermal_conductivity": {"method": "Calculated by the harmonic theory of Allen and Feldman, in r²SCAN+rVV10 without spin, by our plane-wave PAW DFT code. That relaxed the cell's atoms again at its volume, to 0.003 eV/Å, and found its force constants by perturbation theory, at 500 eV and Γ. They were interpolated to 4×4×4 wavevectors, with the long-ranged forces of the Born charges. A mode's diffusivity sums its couplings to the others by the heat flux, and we gave that sum's delta function a Gaussian's standard deviation of 1.5 meV, which is four spacings of the lower half of the modes. The modes have Bose–Einstein statistics, and the structure is frozen at every temperature. Anharmonicity, the long free paths of sound waves, any electrons' heat and a film's interfaces are left out.", "known_error": "It usually reads low, and it failed its check on films. For about 55 bulk oxide glasses at room temperature, it gave a median 0.8 of the measured value, and 0.65 to 1.1 for eight in ten. About a quarter of those were measured as diffusivities, which we multiplied by our own heat capacities. For 19 oxide and nitride films the median was 0.8 too, but that range was 0.5 to 1.6, and it predicted the changes between one laboratory's films no better than assuming none. In–Zn and In–Ga–Zn oxides read 0.45 to 0.75, and no oxide of Hf or Zr could be checked. Other temperatures are nearly unchecked, and the cold values can be much lower still, as Si₃N₄'s was at 100 K.", "at_300_k_w_per_m_k": 0.682, "along_x_y_and_z_at_300_k_w_per_m_k": [0.713, 0.618, 0.715], "by_temperature_w_per_m_k": {"100 K": 0.341, "150 K": 0.471, "200 K": 0.564, "250 K": 0.631, "300 K": 0.682, "400 K": 0.753, "500 K": 0.797, "600 K": 0.827}}, "dielectric_response": {"method": "Perturbation theory in r²SCAN+rVV10 by our DFT code, on a shifted 2×2×2 mesh, with the ions' part from the harmonic modes at Γ. One soft mode can dominate that part in a cell.", "known_error": "These weren't themselves checked against measurements. In 356 oxide cells both constants were a median 2% above those of a method in VASP, whose static constant erred by about 25% against measured oxides. That one was 1.6 to 1.8 times too high for five of nine films with much La or Zr, and only 0.4 to 0.6 of the four highest measured constants, those of Nb₂O₅, SrTa₂O₆, LaLuO₃ and a bismuth borate.", "electronic_dielectric_constant": 2.92, "static_dielectric_constant": 7.48, "mean_born_charges_e": {"B": 2.2, "La": 3.95, "N": -2.11, "O": -1.9, "Si": 3.17}}, "run_times": ["r²SCAN+rVV10 relaxation, perturbation theory with a field and Allen–Feldman sums in our DFT code (103 atoms): 487 s on 16 vCPUs (AMD EPYC)."]}